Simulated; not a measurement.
{"formula": "ZnTa2O6", "space_group": "C2/m", "property": "band gap under pressure", "method": {"name": "r²SCAN, from cells of slightly less and more volume with the shape and atoms relaxed, at 0 K", "program": "dft", "known_error": "In our tests of r²SCAN on nine mostly stiff crystals without moments, the gap's dE/d ln V was on average 1.0 eV from the measured one and its dE/dP 7 meV per GPa, though a soft crystal's error per GPa can be many times that."}, "notes": ["The slopes leave out spin–orbit coupling, which can change them.", "The remaining notes are on the crystal's structure and ground state.", "In a wide-gap oxide of Ti, V, Nb, Ta, Mo or W, the gap in r²SCAN is typically 0 to 15% below the measured edge of absorption, by our tests."], "caution": "Some of these results are doubtful; see the notes after them.", "values": {"gap_slope_with_pressure_meV_per_GPa": -6.3, "gap_slope_with_log_volume_eV": 0.81, "least_direct_gap_slope_with_log_volume_eV": null, "hydrostatic_bulk_modulus_GPa": 128}, "structure": {"cell": {"a": 9.814, "b": 3.78, "c": 6.5, "beta": 114.23}, "sites": [["Zn", "2a", 0, 0, 0], ["Ta", "4i", 0.1822, 0, 0.6461], ["O", "4i", 0.012, 0, 0.7088], ["O", "4i", 0.3035, 0, 0.431], ["O", "4i", 0.3444, 0, 0.9103]], "relaxed_in": "r²SCAN", "starting_structure": "a guess, made by putting other elements into a known structure and scaling its cell"}, "ground_state": {"method": "r²SCAN", "program": "dft", "energy_above_hull_meV_per_atom": 78, "band_gap_eV": 4.44, "band_gap_with_spin_orbit_eV": 4.41, "magnetic_order": "none"}, "notes_on_the_results": {"notes": ["With 2% less and more volume (steps of 0.02 in ln V), and the shape and atoms relaxed, the pressure changes by +2.66 and −2.45 GPa, which is a bulk modulus of 128 GPa. Each 1% of volume changes a by 0.28%, b by 0.24% and c by 0.42%, and the angles too.", "The r²SCAN gap changes by −19 meV when squeezed and by +14 meV when stretched, so dE/d ln V is 0.81 eV and dE/dP is −6.3 meV per GPa.", "The least direct gap changes by −63 meV when squeezed and by +41 meV when stretched. Those make no single slope. The squeezed side alone gives a dE/d ln V of 3.17 eV and the stretched side 2.06, and neither counts as a result.", "A slope of under 1 eV in the volume is within the method's error, so even its sign is unsure.", "The remaining notes are on the crystal's structure and ground state.", "The crystal lies 78 meV per atom above another structure of this formula, a measured one (COD 2002311) in space group Pbcn."]}, "run_times": {"this_property": ["r²SCAN relaxation in a fixed cell, 7 runs (9 atoms, 392 k-points): from 8 s (1 step) to 14 s (6 steps) on 16 vCPUs (AMD EPYC), summing to 80 s.", "r²SCAN single point with band energies, 3 runs (9 atoms, 100 k-points, bands at 88 k-points): 9 s each on 4 vCPUs (AMD EPYC), summing to 27 s.", "Together these used 23 vCPU-minutes."]}}